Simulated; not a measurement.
{"title": "A matched pair for the selective deposition of Mo: MoCl₅, with BuSH as the inhibitor, on Mo(110) and on methoxylated cristobalite", "precursor": "MoCl₅ [molybdenum pentachloride]", "inhibitor": "BuSH [butanethiol]", "co-reactant": "H₂ [hydrogen]", "series": ["Selective deposition: MoCl₅ [molybdenum pentachloride], after BuSH [butanethiol], on two surfaces. The first is bare Mo(110), and the second is each member in turn"], "method": "Plane-wave PAW DFT, on periodic slabs. Learned potentials quenched any glass and proposed the poses and paths, and r²SCAN+rVV10 refined the lowest, so it gives the structures, bond lengths and charges. The other functionals' energies are single points on those structures, with hybrids only where the slab has a gap. A lower pose or path may exist, and only a few sorts of first reaction were searched. On a layer those were up to three sorts at what is left of the surface, and one attack on the inhibitor.", "known_errors": "Such calculations failed our test of whether they predict a measured selectivity. A kinetic rule, which we fixed beforehand, turned their energies into a call of growth on one surface, on the other, or with no selectivity. It was right for 22 of 50 published cases (44%), where always saying “no selectivity” is right for 25. Of the 25 selective cases it got 6 and had 3 backwards, and it called 9 of the other 25 selective. Where all the functionals agreed it was right for 19 of 38. On 24 further cases it got 11, as does that same guess. This tests the slabs, the energies and that rule together, and says nothing of any one energy's accuracy. The simpler comparisons of rates that are given here weren't tested themselves, and neither they nor the methods' agreement should be read as a forecast of whether or where a film grows. Each surface is one small, ideal patch, which is taken to stay as it is. A rate is that of the most reactive site that was found, however scarce, so a face with few such sites can seem as reactive as one with many. Steps, grain boundaries, dirt, later reactions, the precursor's decomposition in the gas and the growth of nuclei are left out, so a ratio of first steps' rates isn't a film's selectivity. This method's transition states missed our check against measurements: r²SCAN+rVV10 put 18 of 19, mostly of small molecules on silicon and metals, lower against the gas than experiments do, and was off by 0.38 eV on average (76% of their mean size, or 3.7 decades in a rate at 250 °C), and rev-vdW-DF2 by 0.30 eV (59%). A second check judged r²SCAN+rVV10's mean errors by pass marks that we fixed beforehand. Its measurements are mostly of small molecules, and its desorptions mostly of weakly bound ones, near 200 K. The 55 free-energy barriers to desorption from metals were 22% off, mostly too high, which passes, but is no better than guessing one value for all (rev-vdW-DF2 was 30% off, mostly too low, and misses). Without Au and Ag r²SCAN+rVV10's error is 32%, which would miss. The 31 on bare oxides and graphite were 18% off, which passes (rev-vdW-DF2 was 29% off, and misses). The 20 prefactors of desorption were 1.5 decades off, mostly too high, which only just passes, but is no better than guessing one value for all. The 16 free-energy barriers to a first reaction on metals were 26% off, mostly too low, which misses (rev-vdW-DF2 was 26% off, mostly too low, and misses). The 14 free-energy barriers to a layer's decomposition on metals were 51% off, mostly too high, which misses, and is no better than guessing one value for all (rev-vdW-DF2 was 50% off, and misses). The worst was four times too high, in a perfect layer that left its fragments no free site, and 3 more layers gave no value. The 10 chances that a precursor reacts at a collision were 4.2 decades off, too high in 8, which misses, and is no better than guessing one value for all (rev-vdW-DF2 was 4.0 decades off, too high in 8, and misses). About half of those references are our estimates from the dose that saturates a face, whereas the calculation is for its best site. The 12 chances that H₂ or CH₄ reacts at a collision with a metal were 1.6 decades off, too high in 12, which passes (rev-vdW-DF2 was 1.0 decades off, too high in 10, and passes). The 43 full layers' densities were 27% off, which misses. On metals the outcome was right for 42 of 43 molecules that react on heating, and 18 of 27 that leave whole, which misses. Another 5 of its slowest cases hadn't ended. No rate was checked for a precursor of Mo, Ru or Hf, on a native oxide, or for any precursor on a layer.", "definitions": "Energies are electronic ones, in eV, with no zero-point term. A binding energy, a top and a reaction energy count from the surface and the molecule apart, and are negative where they lie lower. A reaction's top is its highest saddle, or what stands in for one, and its products may lie higher still. Its barrier is that top above the whole molecule's bound state, as it's given. No barrier was searched between that state and the gas or a path's start, so the desorption barrier is taken as the binding's size. A reaction's values are those of the site where its path was followed, and its product may lie lower at another. A table of the fastest reaction's rates takes each method's own fastest at each temperature. But on a layer each reaction's way in from the gas was followed too, and gives the top where it's the harder step. A layer's loss counts from the intact layer, with any co-reactant apart. It's that of one of the better-held molecules, so a weaker one may go sooner, and the last ones later. A method that has no value for it is given r²SCAN+rVV10's in the fates. Those and the uptakes are a freshly dosed layer's, before any co-reactant. A star marks what is bound to the surface, and ·H a molecule or ligand that has taken up a hydrogen.", "rates": {"about": "Rates are by transition-state theory, from each named method's energies on r²SCAN+rVV10's structures, with a value for each temperature. The spread is the range of the methods' logarithms. rev-vdW-DF2 and optB88-vdW are close kin, so their agreement shows little. Gases are ideal, with their translation, rigid rotation, symmetry number and spin. Calculated vibrations are r²SCAN+rVV10's harmonic ones, of the whole molecule and of the surface's light atoms that it engages. A small imaginary one counts as real, and any under 50 cm⁻¹ is raised to that. Vibrations from the clean face are r²SCAN+rVV10's harmonic ones for the same sort of state without the inhibitor, so they leave out any entropy that crowding takes. Estimated vibrations come from a rule of ours, which turns a gas's rigid motions into soft vibrations and is fitted to calculated ones, so their prefactors are only typical ones. On 919 calculated states, most of them outside that fit, it misses the free energy's thermal part by 12% on average (about 13-fold in a rate at 280 °C), and by far more with bulky ligands, so it's shifted to match a like calculated state where there is one. Every site is taken to cover 0.2 nm², to match the calculated one, to ignore its neighbours and to trap each molecule that strikes it while it's empty. Desorption follows from that by detailed balance. “At once” marks a constant over kT/h, about 10¹³ s⁻¹, where this theory fails and no spread is given. A reaction's rate is how fast an unreacted site is converted for good, if that were its only reaction. A product can fall back until its by-product leaves, or until a further step uses it up, which is assumed to take a second. Only the time that a site spends unreacted is counted, unless a reaction's note says otherwise, so a rate can exceed that step's. A reaction with no barrier, whose product lies below the bound molecule, is taken straight from the gas, with no wait as that molecule, so its rate is an upper limit. A layer's group that leaves as a molecule counts as lost only once it's in the gas. An H atom that splits off an arriving molecule on a metal is assumed not to return. The rate includes the wait for a molecule, so it can't exceed the collisions, and methods that all reach that limit may still differ on the barrier. Tunnelling, other conformers and a weakly bound molecule's free gliding are left out, so the spread isn't the whole error. These are single steps on an ideal face, and not rates of growth.", "celsius": [250, 400, 550], "pressures_Pa": {"precursor": 10, "inhibitor": 100, "co-reactant": 100}}, "surfaces": {"Mo(110)": {"is": "bare Mo(110)", "work_function_eV": {"r²SCAN+rVV10": 4.74}}, "methoxylated cristobalite": {"is": "α-cristobalite SiO₂(101) with 4.9 OCH₃ per nm²", "slab's_band_edges_from_the_vacuum_eV": {"r²SCAN+rVV10": {"highest_filled": -6.72, "lowest_empty": -0.47}, "HSE06-D3(BJ)": {"highest_filled": -7.58, "lowest_empty": -0.55}}}}, "precursor_on_the_clean_surfaces": {"Mo(110)": {"cell": "1.12 nm², 64 atoms before the gas, 3×3 k-points and 510 eV", "doubts": ["Some of these results are doubtful; see the notes after them."], "whole_molecule": {"held_by": "4 bonds between its Mo and the face's Mo and 8 bonds between its Cl and the face's Mo", "shortest_distances_Å": {"its Mo to the face's Mo": 2.58, "its Cl to the face's Mo": 2.41}, "its_most_stretched_bond": "Mo–Cl, by 16%", "bader_charge_of_the_bound_molecule_e": -1.8, "binding_energy_eV": {"r²SCAN+rVV10": -6.78, "rev-vdW-DF2": -6.31, "optB88-vdW": -6.23, "spread": "0.55 eV (8%)"}, "vibrations": "calculated", "desorption": {"log10_prefactor_per_second_at_400_C": 17.4, "log10_rate_constant_per_second": {"r²SCAN+rVV10": [-46.6, -32.3, -23.3], "rev-vdW-DF2": [-42.0, -28.8, -20.4], "optB88-vdW": [-41.3, -28.2, -19.9], "spread": [5.3, 4.1, 3.4]}}}, "fastest_reaction_by_r²SCAN+rVV10_at_400_C": {"equation": "MoCl₅ → MoCl₄* + Cl*", "doubts": ["Some of these results are doubtful; see the notes after them."], "sort": "scission of its Mo–Cl bond", "bader_charge_of_the_gas's_atoms_at_its_end_e": -2.19, "reaction_energy_eV": {"r²SCAN+rVV10": -7.56, "rev-vdW-DF2": -6.98, "optB88-vdW": -6.85, "spread": "0.71 eV (9%)"}, "vibrations": "calculated", "notes_on_the_results": {"doubts": ["No barrier was found on the path to its product, so its rate is an upper limit."]}}, "notes_on_the_results": {"doubts": ["The search for poses also met a reacted state (MoCl₅ → MoCl₃* + Cl* + Cl*) at about -7.7 eV in r²SCAN+rVV10, below the bound molecule and every product on the surface that is given. No path to it is given, so the molecule may be held more firmly than these values and rates suggest."]}}, "methoxylated cristobalite": {"cell": "1.63 nm², 136 atoms before the gas, 1×1 k-points and 540 eV", "doubts": ["Some of these results are doubtful; see the notes after them."], "whole_molecule": {"held_by": "1 bond between its Mo and the face's O", "shortest_distances_Å": {"its Mo to the face's O": 2.25}, "its_most_stretched_bond": "Mo–Cl, by 3%", "bader_charge_of_the_bound_molecule_e": -0.11, "binding_energy_eV": {"r²SCAN+rVV10": -0.82, "rev-vdW-DF2": -0.61, "optB88-vdW": -0.89, "HSE06-D3(BJ)": -0.82, "spread": "0.28 eV (34%)"}, "vibrations": "calculated", "desorption": {"log10_prefactor_per_second_at_400_C": 17.4, "log10_rate_constant_per_second": {"r²SCAN+rVV10": [10.8, 12.3, 13.2], "rev-vdW-DF2": [12.8, "at once", "at once"], "optB88-vdW": [10.2, 11.8, 12.8], "HSE06-D3(BJ)": [10.8, 12.3, "at once"], "spread": [2.6, null, null]}}}, "fastest_reaction_by_r²SCAN+rVV10_at_400_C": {"equation": "OMe* + MoCl₅ → Cl* + MoCl₄(OMe)", "doubts": ["Its top is the highest structure on the lowest way through all that DFT's search calculated, and may be no true saddle.", "Some of these results are doubtful; see the notes after them."], "sort": "a swap of its Cl for the face's OMe", "lengths_at_its_top_Å": {"O–Si, parting": 1.77, "Mo–O, forming": 2.17, "Cl–Si, forming": 2.61}, "reaction_energy_with_the_by_product_in_the_gas_eV": {"r²SCAN+rVV10": -0.02, "rev-vdW-DF2": 0.02, "optB88-vdW": 0.06, "HSE06-D3(BJ)": -0.05, "spread": "0.11 eV"}, "desorption_barrier_of_the_by_product_eV": {"r²SCAN+rVV10": 0.68, "rev-vdW-DF2": 0.58, "optB88-vdW": 0.82, "HSE06-D3(BJ)": 0.72, "spread": "0.24 eV (35%)"}, "vibrations": "calculated and estimated", "log10_prefactor_per_second_at_400_C": 11.5, "notes_on_the_results": {"doubts": ["An approximate top stands in for its transition state, so its rate is rough."]}}, "other_reactions": [{"equation": "MoCl₅ → MoCl₄* + Cl*, opening one of the face's Si–O bonds", "doubts": ["Some of these results are doubtful; see the notes after them."], "r²SCAN+rVV10": {"reaction_energy_eV": 0.98}, "notes_on_the_results": {"doubts": ["At 400 °C its product mostly falls back.", "Another proposed path, which might be lower, came to nothing in DFT.", "A path with a saddle 0.45 eV lower was passed over, for its poorer product or its other stages."]}}], "notes_on_the_results": {"doubts": ["D3's coefficients for Mo switch near these structures, by a step of about 0.08 eV for each such atom, so HSE06-D3(BJ)'s values are less sure."]}}}, "inhibitor_on_the_clean_surfaces": {"Mo(110)": {"cell": "1.12 nm², 64 atoms before the gas, 3×3 k-points and 510 eV", "whole_molecule": {"held_by": "2 bonds between its S and the face's Mo", "shortest_distances_Å": {"its S to the face's Mo": 2.42}, "bader_charge_of_the_bound_molecule_e": -0.24, "binding_energy_eV": {"r²SCAN+rVV10": -2.05, "rev-vdW-DF2": -1.85, "optB88-vdW": -1.84, "spread": "0.21 eV (10%)"}, "vibrations": "calculated", "desorption": {"log10_prefactor_per_second_at_400_C": 17.8, "log10_rate_constant_per_second": {"r²SCAN+rVV10": [-0.9, 3.3, 5.9], "rev-vdW-DF2": [1.0, 4.8, 7.1], "optB88-vdW": [1.1, 4.9, 7.2], "spread": [2.0, 1.6, 1.3]}}}, "fastest_reaction_by_r²SCAN+rVV10_at_400_C": {"equation": "BuSH → C₄H₉S* + H*", "sort": "a reaction in which its S–H bond parts", "lengths_at_its_top_Å": {"S–H, parting": 1.41}, "bader_charge_of_the_gas's_atoms_at_its_end_e": -1.1, "reaction_energy_eV": {"r²SCAN+rVV10": -3.77, "rev-vdW-DF2": -3.44, "optB88-vdW": -3.4, "spread": "0.37 eV (10%)"}, "vibrations": "calculated and estimated", "log10_prefactor_per_second_at_400_C": 12.4}, "other_reactions": [{"equation": "BuSH → SBu* + H*, by S–H scission", "r²SCAN+rVV10": {"reaction_energy_eV": -3.78}}, {"equation": "BuSH → C₄H₉S* + H*, by C–H scission", "r²SCAN+rVV10": {"reaction_energy_eV": -2.39}}]}, "methoxylated cristobalite": {"cell": "1.63 nm², 136 atoms before the gas, 1×1 k-points and 540 eV", "whole_molecule": {"held_by": "no bond or hydrogen bond, going by distances", "shortest_distances_Å": {"its S to the face's O": 3.12}, "bader_charge_of_the_bound_molecule_e": 0.02, "binding_energy_eV": {"r²SCAN+rVV10": -0.51, "rev-vdW-DF2": -0.41, "optB88-vdW": -0.62, "HSE06-D3(BJ)": -0.51, "ωB97M-V": -0.55, "spread": "0.21 eV (41%)"}, "vibrations": "calculated", "desorption": {"log10_rate_constant_per_second": {"r²SCAN+rVV10": ["at once", "at once", "at once"], "rev-vdW-DF2": ["at once", "at once", "at once"], "optB88-vdW": [12.2, "at once", "at once"], "HSE06-D3(BJ)": ["at once", "at once", "at once"], "ωB97M-V": [12.9, "at once", "at once"]}}}, "fastest_reaction_by_r²SCAN+rVV10_at_400_C": {"equation": "OMe* + BuSH → SBu* + MeOH", "sort": "condensation of its S–H with the face's OMe", "lengths_at_its_top_Å": {"O–Si, parting": 2.01, "H–S, parting": 2.36, "H–O, forming": 0.98, "S–Si, forming": 2.29}, "reaction_energy_with_the_by_product_in_the_gas_eV": {"r²SCAN+rVV10": 0.39, "rev-vdW-DF2": 0.36, "optB88-vdW": 0.29, "HSE06-D3(BJ)": 0.26, "ωB97M-V": 0.36, "spread": "0.13 eV (33%)"}, "desorption_barrier_of_the_by_product_eV": {"r²SCAN+rVV10": 0.42, "rev-vdW-DF2": 0.37, "optB88-vdW": 0.47, "HSE06-D3(BJ)": 0.38, "ωB97M-V": 0.42, "spread": "0.10 eV (24%)"}, "vibrations": "calculated", "log10_prefactor_per_second_at_400_C": 11.1}, "other_reactions": [{"equation": "BuSH → SBu* + H*, by S–H scission, opening one of the face's Si–O bonds", "doubts": ["Some of these results are doubtful; see the notes after them."], "r²SCAN+rVV10": {"reaction_energy_eV": 0.99}, "notes_on_the_results": {"doubts": ["At 400 °C its product mostly falls back.", "Its reaction energy is that of a lower form of the product, to which no way was calculated."]}}]}}, "inhibitor_layers": {"Mo(110)": {"form": "a layer of C₄H₉S from BuSH, held by S–Mo bonds (BuSH → C₄H₉S* + ½ H₂)", "molecules_in_the_cell": 9, "molecules_per_nm2": 5.9, "height_Å": 7.8, "bonds_to_the_face": {"S–Mo": {"for_each_molecule": 3.0, "mean_Å": 2.52}}, "share_of_the_face_hidden_from_above": 1.0, "widest_opening_from_above_Å": 0.0, "widest_opening_with_one_missing_Å": 0.5, "energy_of_adding_the_first_eV": {"r²SCAN+rVV10": -3.02, "rev-vdW-DF2": -2.81, "optB88-vdW": -2.8, "spread": "0.22 eV (7%)"}, "loss_by_heat": {"equation": "C₄H₉S* → C₄H₉* + S*", "doubts": ["Some of these results are doubtful; see the notes after them."], "reaction_energy_eV": {"r²SCAN+rVV10": -0.21, "rev-vdW-DF2": -0.24, "optB88-vdW": -0.14, "spread": "0.10 eV (48%)"}, "vibrations": "calculated and estimated", "notes_on_the_results": {"doubts": ["By r²SCAN+rVV10 at 400 °C its product mostly falls back, so its rate of crossing is an upper limit on its decomposing by this path.", "In C₄H₉S* → C₄H₉* + S* nothing was followed to the gas. Its products were reached by no joined path, and may still lie far above their lowest places. So the molecule may decompose nearly as fast as it crosses that top.", "Its reaction energy is that of a lower form of the product, to which no way was calculated.", "The layer is crowded, in that its weakest molecule gains 0.7 eV less than a lone one in r²SCAN+rVV10. Any one molecule's loss can relieve that, so a fast loss may only thin the layer."]}}, "loss_by_H₂": {"equation": "C₄H₉S* + H₂ → BuSH + H*", "doubts": ["Some of these results are doubtful; see the notes after them."], "reaction_energy_with_the_by_product_in_the_gas_eV": {"r²SCAN+rVV10": 1.88, "rev-vdW-DF2": 1.78, "optB88-vdW": 2.0, "spread": "0.22 eV (12%)"}, "vibrations": "calculated", "log10_rate_per_molecule_per_second": {"r²SCAN+rVV10": [-10.2, -4.6, -2.1], "rev-vdW-DF2": [-7.8, -3.8, -1.6], "optB88-vdW": [-9.7, -5.4, -2.9], "spread": [2.4, 1.6, 1.3]}, "notes_on_the_results": {"doubts": ["Its saddle is that of one stage of the reaction, and wasn't joined to the reactants and the product, so a higher one may lie on the way.", "The saddle relaxes back to a split H₂, whose energy is known only in r²SCAN+rVV10. The other methods' rates shift that by their median difference in 35 like losses on this face.", "This is of H₂'s binding. No bound state of the whole molecule was found.", "The layer is crowded, in that its weakest molecule gains 0.7 eV less than a lone one in r²SCAN+rVV10. Any one molecule's loss can relieve that, so a fast loss may only thin the layer."]}}}, "methoxylated cristobalite": {"no_layer": "No layer was built, since by r²SCAN+rVV10 the whole molecule leaves within a second even at 100 °C, and no reaction that was found would leave a lasting product within an hour at 1 kPa and up to 400 °C."}}, "precursor_on_a_full_layer": {"Mo(110)": {"note": "These take the layer as given, though r²SCAN+rVV10 doesn't show it to stay at 250 or 400 or 550 °C.", "cell": "1.54 nm², with 214 atoms in the slab and its layer, 2×2 k-points and a cutoff of 510 eV", "doubts": ["Some of these results are doubtful; see the notes after them."], "whole_molecule": {"held_by": "the charge that it has traded with the surface, with no bond or hydrogen bond, going by distances", "shortest_distances_Å": {"its Mo to an inhibitor's H": 2.75}, "height_of_its_Mo_above_the_undisturbed_layer's_highest_heavy_atom_Å": 2.9, "bader_charge_of_the_bound_molecule_e": -0.74, "binding_energy_eV": {"r²SCAN+rVV10": -1.75, "rev-vdW-DF2": -1.33, "optB88-vdW": -1.53, "spread": "0.42 eV (24%)"}, "vibrations": "estimated", "desorption": {"log10_prefactor_per_second_at_400_C": 16.8, "log10_rate_constant_per_second": {"r²SCAN+rVV10": [1.4, 4.8, 7.0], "rev-vdW-DF2": [5.4, 8.0, 9.6], "optB88-vdW": [3.5, 6.5, 8.4], "spread": [4.0, 3.2, 2.6]}}}, "notes_on_the_results": {"doubts": ["The whole precursor binds more strongly once it has entered between the inhibitors, which is listed as a reaction.", "The bound precursor is partly or wholly an ion, with no bond to the face or the layer. Such ions repel, so this binding holds only for about one to a cell, and doesn't show that they would fill the sites. No hybrid checked that transfer of charge, which semilocal functionals tend to overstate."]}}}, "precursor_on_a_layer_with_one_molecule_missing": {"Mo(110)": {"note": "These take the layer as given, though r²SCAN+rVV10 doesn't show it to stay at 250 or 400 or 550 °C.", "cell": "1.54 nm², with 200 atoms in the slab and its layer, 2×2 k-points and a cutoff of 510 eV", "doubts": ["Some of these results are doubtful; see the notes after them."], "not_searched": ["The products of scission of its Mo–Cl bond didn't keep their bonds as DFT relaxed them."], "whole_molecule": {"held_by": "the charge that it has traded with the surface, with no bond or hydrogen bond, going by distances", "shortest_distances_Å": {"its Cl to an inhibitor's H": 2.59}, "height_of_its_Mo_above_the_undisturbed_layer's_highest_heavy_atom_Å": 1.5, "bader_charge_of_the_bound_molecule_e": -0.89, "binding_energy_eV": {"r²SCAN+rVV10": -2.23, "rev-vdW-DF2": -1.7, "optB88-vdW": -1.92, "spread": "0.53 eV (24%)"}, "vibrations": "estimated", "desorption": {"log10_prefactor_per_second_at_400_C": 16.8, "log10_rate_constant_per_second": {"r²SCAN+rVV10": [-3.3, 1.2, 4.1], "rev-vdW-DF2": [1.8, 5.2, 7.3], "optB88-vdW": [-0.2, 3.6, 6.0], "spread": [5.1, 4.0, 3.2]}}}, "fastest_reaction_by_r²SCAN+rVV10_at_400_C": {"doubts": ["Some of these results are doubtful; see the notes after them."], "sort": "an attack at the S that anchors the inhibitor, with a ligand going to the face's Mo", "reaction_energy_eV": {"r²SCAN+rVV10": -4.33, "rev-vdW-DF2": -4.27, "optB88-vdW": -4.29, "spread": "0.06 eV (1%)"}, "vibrations": "estimated", "log10_prefactor_per_second_at_400_C": 12.2, "notes_on_the_results": {"doubts": ["A constrained structure stands in for its transition state, so its rate is rough.", "Its top is a structure with the whole precursor held where its way in between the inhibitors was hardest in the learned potential. That top, and so the barrier, are those of getting in between the inhibitors, and not of the change in bonds.", "The surface without what leaves was built afresh from the undisturbed layer, which gave a lower form than the search's own. No path to that form was searched.", "Other bonds changed too, or an inhibitor was pushed up, and the energies include that."]}}, "notes_on_the_results": {"doubts": ["The whole precursor binds more strongly once it has entered between the inhibitors, which is listed as a reaction.", "The bound precursor is partly or wholly an ion, with no bond to the face or the layer. Such ions repel, so this binding holds only for about one to a cell, and doesn't show that they would fill the sites. No hybrid checked that transfer of charge, which semilocal functionals tend to overstate."]}}}, "comparison": {"about": "These are calculated steps on ideal slabs, and no forecast of whether or where a film grows, even where the methods agree. A rule that we built on such steps called 22 of 50 published cases of selective deposition rightly (44%), where always saying “no selectivity” gets 25. What follows comes from the same states as the rates above. The precursor's uptake is how often an empty site gains it for at least a second. Where the bound molecule stays that long, every collision is assumed to count, less any that a calculated saddle before that state turns back. Otherwise it's the collisions times the chance of its likeliest reaction that leaves its central atom there. It has a range where a product can fall back or carry that atom off, or where the whole molecule, if it ignored its neighbours, would fill most sites but leaves within a second, as the further step that uses that state up takes a second or no time. Where r²SCAN+rVV10 has a by-product leave within that second, its calculated exit is the further step, and gives no range. By our own criterion the inhibitor stays where a lone molecule takes the layer's form within 100 s at 100 Pa, and then can't return to the gas within a second. A form that loses an H to a metal, or an acidic one to a bare metallic nitride's N or a metal's adsorbed O (whose hop to the metal is assumed), stays instead unless it's over 0.2 eV uphill in free energy, with that H adsorbed or gone as H₂ at 0.1 Pa, and always where we lack the H's energy. The layer is then taken to be complete, unless heat removes one of its molecules, or takes one over the top of a scission on a metal (other than a β hydrogen's), within a second, which may only thin it, and the precursor then has no rate. Nor has it where a form that wouldn't last crosses such a top, or loses one of two fragments other than H, sooner than it returns to the gas. Otherwise, where no form stays the surface is taken to be clean, though a few molecules may still break there, and where only another form does, whose layer wasn't calculated, the precursor has no rate. A layer is full by our own cut-off on what a further molecule gains, and a missing molecule's site is as it was before the inhibitor came. Further bonds, cross-links and reactions of a molecule's leftover ligands are left out, and only a few sorts of loss were searched. A form that has given off a by-product is assumed not to return, though on a hydroxylated oxide it might, by taking a neighbouring OH's proton.", "the_inhibitor's_fate": {"Mo(110)": {"r²SCAN+rVV10": ["thins or decomposes", "thins or decomposes", "thins or decomposes"], "rev-vdW-DF2": ["thins or decomposes", "thins or decomposes", "thins or decomposes"], "optB88-vdW": ["thins or decomposes", "thins or decomposes", "thins or decomposes"]}, "methoxylated cristobalite": {"r²SCAN+rVV10": ["reacts too slowly to stay", "reacts too slowly to stay", "reacts too slowly to stay"], "rev-vdW-DF2": ["reacts too slowly to stay", "reacts too slowly to stay", "reacts too slowly to stay"], "optB88-vdW": ["reacts too slowly to stay", "reacts too slowly to stay", "reacts too slowly to stay"], "HSE06-D3(BJ)": ["reacts too slowly to stay", "reacts too slowly to stay", "reacts too slowly to stay"], "ωB97M-V": ["reacts too slowly to stay", "reacts too slowly to stay", "reacts too slowly to stay"]}}, "log10_of_the_precursor's_uptake_on_Mo(110)_over_that_on_methoxylated cristobalite": {"without the inhibitor": {"r²SCAN+rVV10": ["11.1 to 29.3", "10.0 to 27.1", "9.2 to 25.6"], "rev-vdW-DF2": ["12.7 to 31.8", "11.2 to 29.0", "10.2 to 27.2"], "optB88-vdW": ["10.6 to 29.3", "9.6 to 27.0", "8.9 to 25.6"], "spread": [2.5, 2.0, 1.6]}}, "at_400_C": {"without the inhibitor": "By r²SCAN+rVV10, on Mo(110) the precursor binds by 6.8 eV and stays, and is assumed to be taken up at every collision, which is an upper limit, as any barrier on its way in is left out. On methoxylated cristobalite the precursor is taken up by reacting (MoCl₅ → MoCl₄* + Cl*, opening one of the face's Si–O bonds), at under 10^-10 s⁻¹, or at very roughly 10^-6 s⁻¹ if the product of another path (OMe* + MoCl₅ → Cl* + MoCl₄(OMe)), which can fall back or desorb, is used up at once. On methoxylated cristobalite that reaction may have an easier way than the one that is given, so the rate may be too low. Its calculated uptake is at least tenfold faster on Mo(110) by all 3 methods."}}, "run_times": {"about": "Measured hours of all the calculations that this pair draws on, most of which other records share. A card is a GPU.", "programs": ["dft", "dft", "PET-MAD-S 1.6.0", "simple-dftd3 1.7"], "r²SCAN+rVV10": {"core_hours": 2251.11}, "rev-vdW-DF2": {"core_hours": 303.46}, "optB88-vdW": {"core_hours": 268.26}, "HSE06-D3(BJ)": {"core_hours": 53.58}, "ωB97M-V": {"core_hours": 42.5}, "searches, and other runs": {"core_hours": 699.56, "card_hours": 0.24}}}